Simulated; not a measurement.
{"formula": "LiBaCrF6", "space_group": "P2_1/c", "property": "electric field gradients and quadrupole couplings", "method": {"name": "r²SCAN+U (U = 1 eV on Cr)", "program": "dft", "known_error": "In our tests on 74 crystals, none a known magnet or with a U, 83 quadrupole couplings lay typically 10% from the measured ones, but small ones can be far off, and in four salts with nearly degenerate d orbitals Fe's Mössbauer splittings were mostly 1.6 to 3 times too large."}, "notes": ["The gradients are for atoms at rest. Vzz is the tensor's principal value of largest size. A coupling is the size of eQVzz/h, for the isotope's tabulated quadrupole moment Q (Stone, IAEA, INDC(NDS)-0833, 2021). A site's number counts its element's sites in the structure's order.", "The gradients are those of the magnetic state, whose order, uneven filling of the orbitals or slight distortion can give a site a gradient or an asymmetry that the structure's symmetry forbids. Where it makes a site's atoms differ, the largest is given. An NQR line leaves out the hyperfine field of that order, which would split it.", "The remaining notes are on the crystal's structure and ground state.", "In our tests on five chlorides and bromides, the gap in r²SCAN with a U was up to 1.5 eV too narrow. We have tested no fluoride, whose gap may be several eV too narrow.", "r²SCAN+U can choose the wrong magnetic order, or give one to a crystal that really has none."], "caution": "Some of these results are doubtful; see the notes after them.", "values": {"sites": {"Li": {"Vzz_1e21_V_per_m2": 0.095, "asymmetry": 0.31, "Vzz_axis": "at 80° to its shortest bond (to F)", "isotope": "7Li", "quadrupole_coupling_size_MHz": 0.092, "highest_NQR_line_MHz": 0.047}, "Ba": {"Vzz_1e21_V_per_m2": 8.87, "asymmetry": 0.83, "isotope": "137Ba", "quadrupole_coupling_size_MHz": 50.6, "highest_NQR_line_MHz": 28.1}, "Cr": {"Vzz_1e21_V_per_m2": -1.3, "asymmetry": 0.79, "isotope": "53Cr", "quadrupole_coupling_size_MHz": 4.71, "highest_NQR_line_MHz": 2.59}, "F1": {"Vzz_1e21_V_per_m2": 7.72, "asymmetry": 0.21}, "F2": {"Vzz_1e21_V_per_m2": 6.99, "asymmetry": 0.09}, "F3": {"Vzz_1e21_V_per_m2": 6.93, "asymmetry": 0.19}, "F4": {"Vzz_1e21_V_per_m2": 7.97, "asymmetry": 0.34}, "F5": {"Vzz_1e21_V_per_m2": 6.59, "asymmetry": 0.23}, "F6": {"Vzz_1e21_V_per_m2": 6.8, "asymmetry": 0.14}}}, "structure": {"cell": {"a": 5.379, "b": 10.381, "c": 8.618, "beta": 91.04}, "sites": [["Li", "4e", 0.2403, 0.0899, 0.1791], ["Ba", "4e", 0.3021, 0.6862, 0.0029], ["Cr", "4e", 0.2393, 0.0876, 0.7685], ["F", "4e", 0.077, 0.6598, 0.6941], ["F", "4e", 0.1032, 0.5826, 0.2922], ["F", "4e", 0.1649, 0.0921, 0.5504], ["F", "4e", 0.3398, 0.104, 0.979], ["F", "4e", 0.3971, 0.2476, 0.242], ["F", "4e", 0.4605, 0.5053, 0.7989]], "relaxed_in": "r²SCAN+U (U = 1 eV on Cr)", "starting_structure": "a calculated one from the Materials Project"}, "ground_state": {"method": "r²SCAN+U", "program": "dft", "energy_above_hull_meV_per_atom": 3, "magnetic_order": "ferromagnetic", "kind_of_order_is_decided_in_this_method": false}, "notes_on_the_results": {"notes": ["Where the asymmetry is near 1, Vzz's sign and axis say little.", "The remaining notes are on the crystal's structure and ground state.", "The magnetic order is undecided, since the lowest states are too close to rank with confidence.", "The gap depends on the order: in r²SCAN+U and on the same k-points, another state, with opposed spins and no net moment, has a gap that is 0.10 eV wider."]}, "run_times": {"this_property": ["r²SCAN+U single point with electric field gradients (36 atoms, 84 k-points, spin-polarised): 41 s on 16 vCPUs (AMD EPYC)."]}}